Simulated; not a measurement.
{"formula": "FeSbSe", "space_group": "P2_1/c", "property": "point defect", "of": {"defect": "Br on Se's site"}, "method": {"name": "HSE06 supercell at one k-point, with the atoms held where r²SCAN left them after a search in PBEsol, and corrected for its size", "program": "VASP 6.6.1, with our DFT code for the band gap and the permittivities, and pydefect 0.10.1 for the correction", "known_error": "Twenty donors' levels were 0.13 eV from measured ones on average, but the eight deeper than 0.1 eV were 0.3 off and the worst 1.2."}, "notes": ["Charges from +1 to −1 were calculated, in a supercell of 72 atoms whose images lie 11.5 Å apart. There, at one mean-value k-point, away from Γ, VASP relaxed nine defect structures with PBEsol, and then, with r²SCAN, the best at each charge that the defect held. A relaxation stops, often at its first step in the second functional, once it is predicted to gain under 4 meV more in the first or 8 meV in the second, and that gain is counted. One that runs out of steps may have up to 50 meV left. The size correction (after Kumagai and Oba) uses a static permittivity of 34 to 36 by axis.", "VASP then ran HSE06 on three of the defect's structures and on the perfect cell, with the atoms held. Those are the states that were stable in r²SCAN or might become so, and the hybrid hasn't tested any other charge. The valence-band top is the perfect cell's highest level, moved by r²SCAN's step from its k-point to the true top, and the gap of 1.2 eV is HSE06's by our DFT code. These values leave out spin–orbit coupling, which hardly changes the ground state's gap.", "Only the nearest neighbours are listed, so longer bonds may be left out.", "HSE06 may make the gap of a non-magnetic compound of Fe far too wide, as it does pyrite's by over 1 eV, so levels may lie nearer one edge or both than is given."], "caution": "Some of these results are doubtful; see the notes after them.", "values": {"host_band_gap_eV": 1.17, "stable_charges": null, "transition_levels": [{"charges": "+1/-1", "above_valence_band_eV": null, "below_conduction_band_eV": null}]}, "structure": {"cell": {"a": 6.205, "b": 6.099, "c": 6.211, "beta": 113.35}, "sites": [["Fe", "4e", 0.2096, 0.0089, 0.202], ["Sb", "4e", 0.3569, 0.638, 0.1248], ["Se", "4e", 0.1461, 0.1376, 0.8278]], "relaxed_in": "r²SCAN", "starting_structure": "a calculated one from the Materials Project"}, "ground_state": {"method": "r²SCAN", "program": "our DFT code", "energy_above_hull_meV_per_atom": 137, "magnetic_order": "none"}, "notes_on_the_results": {"notes": ["In a hybrid, at least one of this crystal's defects came out stable throughout the gap with its spin spread over many atoms. So the host's own atoms probably take moments in any cell that has spin, which then lies far too low beside those that were run without it. No charge or level here is settled.", "As the Fermi level rises through the gap, the defect's charge seems to go from +1 to −1. (+1/−1) isn't settled, and came out 0.54 eV above the valence-band top and 0.63 eV below the conduction-band bottom. It takes more than one electron at once (negative U), and there the charge 0 lies 0.53 eV higher by a hydrogen-like estimate.", "Counting from the valence-band top, the study from r²SCAN's energies, in the same gap, has (+1/0) at 0.64 eV.", "At a charge of +1, it has 3 Fe at 2.33 to 2.41 Å and 1 Sb at 2.87 Å, where Se had 3 Fe at 2.32 to 2.38 Å and 1 Sb at 2.73 Å. At a charge of −1, it has 3 Fe at 2.43 to 2.47 Å and 1 Sb at 2.88 Å, where Se had 3 Fe at 2.32 to 2.38 Å and 1 Sb at 2.73 Å.", "In HSE06 some of the charge is in a band at a charge of 0, so that state is left out.", "These further numbers aren't settled. A state at a charge of 0 isn't counted, since some of the charge is in a band. If it is counted, then by HSE06's own states, at +1, 0 and −1, the charge is 0 throughout the gap. The energy of so spread an electron depends on the cell. At its one k-point, the perfect crystal's lowest empty level lies 0.00 eV above the conduction-band bottom, and the electron gains up to 0.10 eV by exchange with itself.", "The remaining notes are on the crystal's structure and ground state.", "Without spin–orbit coupling, a narrow gap in r²SCAN of a compound of Sb, Te, Hg or Tl can be too wide as well as too narrow."]}, "run_times": {"this_property": ["Our DFT code, r²SCAN single point (12 atoms, 48 k-points): 12 s on 4 vCPUs (AMD EPYC).", "Our DFT code, HSE06 single point with band energies (12 atoms, 72 k-points, bands at 8 k-points): 4.6 min on 16 vCPUs (AMD EPYC).", "Our DFT code, HSE06 single point (12 atoms, 72 k-points): 1.9 min on 16 vCPUs (AMD EPYC).", "Our DFT code, r²SCAN single point with band energies (12 atoms, 96 k-points, bands at 4 k-points): 15 s on 4 vCPUs (AMD EPYC).", "Our DFT code, r²SCAN DFPT Γ-point phonons, permittivity and Born charges with their ground state (12 atoms, 180 k-points, further k-points of its own for the field's response): 4.6 min on 16 vCPUs (Intel Xeon).", "pydefect, finite-size charge corrections, 10 runs: 2 to 3 s each on 4 vCPUs (AMD EPYC), summing to 25 s.", "Its runs, timed or not, include those on the perfect crystal, and the semilocal search for the defect's structures."]}}